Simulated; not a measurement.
{"formula": "C12H12N2O2S2Zn", "space_group": "Fdd2", "property": "band gap", "method": {"name": "HSE06, without phonons or spin–orbit coupling, but for the values that name the coupling", "program": "dft", "known_error": ""}, "values": {"band_gap_eV": 3.08, "gap_type": "direct", "valence_top_at": "Γ", "conduction_bottom_at": "Γ", "least_direct_gap_eV": 3.08, "band_gap_with_spin_orbit_eV": 3.08}, "structure": {"cell": {"a": 7.977, "b": 25.553, "c": 12.25}, "sites": [["N", "16b", 0.0045, 0.1673, 0], ["H", "16b", 0.0022, 0.4598, 0.047], ["H", "16b", 0.0209, 0.1362, 0.5155], ["H", "16b", 0.0152, 0.0715, 0.316], ["H", "16b", 0.0698, 0.3273, 0.6633], ["H", "16b", 0.0735, 0.2423, 0.9542], ["H", "16b", 0.0885, 0.2688, 0.5857], ["Zn", "8a", 0, 0, 0.9875], ["C", "16b", 0.0156, 0.1145, 0.9882], ["C", "16b", 0.0524, 0.3791, 0.0828], ["C", "16b", 0.067, 0.4326, 0.0998], ["C", "16b", 0.087, 0.2013, 0.9339], ["C", "16b", 0.1052, 0.311, 0.5844], ["C", "16b", 0.1182, 0.0934, 0.902], ["O", "16b", 0.1153, 0.2933, 0.139], ["S", "16b", 0.0926, 0.4264, 0.5755]], "relaxed_in": "r²SCAN+rVV10", "starting_structure": "a measured one from the Crystallography Open Database"}, "ground_state": {"method": "r²SCAN+rVV10", "program": "dft", "energy_above_hull_meV_per_atom": 209, "band_gap_eV": 2.38, "magnetic_order": "none"}, "notes_on_the_results": {"notes": ["Spin–orbit coupling doesn't change the gap in r²SCAN on this structure, and so is taken not to change HSE06's."]}, "run_times": {"this_property": ["HSE06 single point with band energies (62 atoms, 15 k-points, bands at 4 k-points): 35 s on 16 vCPUs (AMD EPYC).", "r²SCAN single point (62 atoms, 15 k-points): 43 s on 4 vCPUs (Intel Xeon).", "r²SCAN single point (62 atoms, 75 k-points): 36 s on 16 vCPUs (Intel Xeon).", "r²SCAN single point with band energies, 2 runs (62 atoms, 15 k-points): 18 s (bands at 4 k-points) and 32 s (bands at 33 k-points) on 16 vCPUs (Intel Xeon).", "r²SCAN+SOC single point with band energies (62 atoms, 15 k-points, with a search for the band edges over many further k-points): 2.5 min on 16 vCPUs (Intel Xeon).", "Together these used 75 vCPU-minutes.", "Of these, the runs added for a study of the band edges with spin–orbit coupling (methods run: r²SCAN, r²SCAN+SOC) used 66 vCPU-minutes.", "A calculation may also rest on runs that weren't added for it."]}}